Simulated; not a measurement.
{"formula": "Y2Rh3Ir2B4", "space_group": "Fmmm", "property": "optical response and colour of a metal", "method": {"name": "r²SCAN", "program": "our DFT code", "known_error": "In our tests on 21 metals, its reflectance near 633 nm missed the measured one by 4 percentage points in the median, but by 19 to 28 in copper, TiN and AuAl₂, and in an earlier test by 38 in VN."}, "notes": ["The spectrum is that of independent particles, without local fields or spin–orbit coupling. The free electrons' damping isn't calculated, but taken as 0.1 eV. The transitions between bands are smeared by 0.1 eV, and their lifetimes, which would smooth peaks and dips, are left out.", "A reflectance is a flat surface's at normal incidence, and the colour is that of its mirror reflection in daylight. They and ε are means over polarisations. The film is free-standing and has that mean ε, and the sunlight is AM1.5G. The sphere is far smaller than the wavelength, and a value for a range is a mean over photon energy.", "The lowest plasmon is taken as the first energy at which ε₁ rises through zero with an ε₂ under 2, or under 5 if that zero is sharp. The strongest peak of energy loss can lie far higher. Over 8 eV ε₁ often grazes zero, so the plasmon can be many eV wide, and another zero could have counted. Its energy hasn't been tested against measurement."], "structure": {"cell": {"a": 5.47, "b": 9.665, "c": 11.304}, "sites": [["Y", "8i", 0, 0, 0.3586], ["Rh", "4a", 0, 0, 0], ["Rh", "8f", 0.25, 0.25, 0.25], ["Ir", "8e", 0.25, 0.25, 0], ["B", "16m", 0, 0.1575, 0.1321]], "relaxed_in": "r²SCAN", "starting_structure": "a calculated one from the Open Quantum Materials Database"}, "values": {"unscreened_plasma_energy_of_free_electrons_eV": 3.01, "least_unscreened_plasma_energy_over_polarisations_eV": 2.37, "polarisation_of_plasmon_and_onset": "along b", "lowest_plasmon_eV": 14.07, "interband_onset_eV": null, "reflectance_percent": {"450 nm": 48, "550 nm": 51, "633 nm": 53, "650 nm": 53}, "permittivity_at_633_nm": {"ε1": 4.0, "ε2": 22}, "interband_ε2": {"0.5 eV": 26, "0.75 eV": 18, "1 eV": 24, "1.25 eV": 33, "1.5 eV": 25, "2 eV": 22, "3 eV": 12, "5 eV": 8.8}, "colour_CIELAB": {"L*": 77, "a*": 1, "b*": 4, "C*": 5}, "sunlight_absorbed_by_an_opaque_piece_percent": 48, "daylight_through_a_10_nm_film_percent": 24, "width_of_hyperbolic_range_eV": 0.0, "absorption_of_a_small_sphere_in_water_um2_per_um3": {"400 to 700 nm": 15, "700 to 1350 nm": 4.1}, "mean_interband_ε2_from_800_to_2500_nm": 26}, "ground_state": {"method": "r²SCAN", "program": "our DFT code", "energy_above_hull_meV_per_atom": 42, "magnetic_order": "none"}, "repeats": [{"of": "a metal's optical spectrum", "report": ["Where the record gives no value, any figure that this repeat has for it isn't a value either.", "Optical spectrum by independent particles, in VASP with r²SCAN, on the structure that r²SCAN relaxed in our DFT code, without local fields or spin–orbit coupling. It takes from our DFT code what the highest bands add to ε₁. The free electrons' damping isn't calculated, but taken as 0.1 eV. VASP smears the transitions by 0.25 eV, against 0.1 in our DFT code, so more of the lowest ones' absorption can show at 0.5 eV.", "The free electrons' plasma energy is 2.95 eV (2.5 along a, 3.6 along b and 2.7 along c). The plasmon is given for light polarised along b, where the crystal conducts best. That polarisation's ε₁ first rises through zero at 0.60 eV, but with an ε₂ of 34 that is too damped to count as a plasmon. The lowest zero that is sharp, or has little loss, is the plasmon at 13.99 eV.", "The transitions between bands give a mean ε₂ of 24 at 0.5 eV, 26 at 1 eV, 21 at 2 eV, 12 at 3 eV and 8.8 at 5 eV. Up to 8 eV, it has a peak of 29 at 1.3 eV. For light polarised along b, their ε₂ is already over 1 at 0.3 eV, the lowest energy that is looked at, so no onset is given. A clear window, in which it stays under 1 just above the plasmon, is looked for only where the plasmon lies under 5 eV.", "At 633 nm (1.96 eV) the mean ε is 3.8 + 22i, which carries no surface plasmon at this wavelength, so that the quality −ε₁/ε₂ counts as 0, and a flat surface reflects 53%, as a mean over polarisations. By axis, ε is 8.1 + 21i along a, −0.44 + 21i along b and 3.8 + 24i along c. By axis it reflects 50% along a, 55% along b and 55% along c, a contrast of 5 points.", "It reflects 47% at 450 nm, 51% at 550 nm and 53% at 650 nm. In daylight that is a lightness L* of 77, with a* = 0 (red is positive and green negative) and b* = 4 (yellow is positive and blue negative), for a chroma of 4.", "An opaque piece absorbs 48% of sunlight (AM1.5G), and a free film 10 nm thick, with its ε averaged over directions, would pass 24% of daylight.", "A sphere of it in water, far smaller than the wavelength, has a cross-section for absorption, in μm² for each μm³, of 15 from 400 to 700 nm and 4.2 from 700 to 1350 nm, as means over photon energy. It has no strong, clear peak between 0.5 and 5 eV, but rises to 41 by 5 eV. The sphere's plasmon needs ε₁ near −3.5 and a small ε₂.", "From 800 to 2500 nm the transitions between bands give a mean ε₂ of 26. Within that range their ε₂ is 24 at 0.5 eV, 25 at 0.75 eV, 26 at 1 eV, 29 at 1.25 eV and 27 at 1.5 eV.", "From 6.05 eV to 8 eV, the highest that is looked at, ε₁ is negative for one polarisation and positive for another, and that is the widest of several such stretches. But to count as hyperbolic it has to be larger in size than ε₂ in both, and no such range is 0.05 eV wide. Within that stretch it comes nearest at 6.74 eV, where ε is 0.04 + 5.8i along a, 1.7 + 7.9i along b and −1.4 + 7.7i along c.", "These values are from the mean of the spectra on several k-meshes, whose plasma energies are 2.9, 2.9 and 3.0 eV."]}], "notes_on_the_results": {"notes": ["The free electrons' plasma energy is 3.01 eV (2.4 along a, 3.7 along b and 2.8 along c). The plasmon is given for light polarised along b, where the crystal conducts best. That polarisation's ε₁ first rises through zero at 0.77 eV, but with an ε₂ of 21 that is too damped to count as a plasmon. The lowest zero that is sharp, or has little loss, is the plasmon at 14.07 eV.", "Up to 8 eV, the mean ε₂ of the transitions between bands has local peaks of 29 at 0.6 eV and 33 at 1.2 eV. For light polarised along b, the ε₂ of the transitions between bands is already over 1 at 0.3 eV, the lowest energy that is looked at, so no onset is given. A clear window, in which it stays under 1 just above the plasmon, is looked for only where the plasmon lies under 5 eV.", "At 633 nm, by axis, ε is 9.3 + 21i along a, −2.2 + 22i along b and 4.8 + 24i along c. Depending on the polarisation, it reflects 50% along a, 57% along b and 54% along c, a contrast of 7 points.", "The absorption of a small sphere of it in water has no strong, clear peak between 0.5 and 5 eV, but rises to 42 μm² per μm³ by 5 eV. The sphere's plasmon needs ε₁ near −3.5 and a small ε₂.", "From 5.99 eV to 8 eV, the highest that is looked at, ε₁ is negative for one polarisation and positive for another, and that is the widest of several such stretches. But to count as hyperbolic it has to be larger in size than ε₂ in both, and no such range is 0.05 eV wide. Within that stretch it comes nearest at 6.64 eV, where ε is −0.57 + 5.9i along a, 1.7 + 7.9i along b and −1.9 + 8.4i along c."]}, "run_times": {"this_property": ["Our DFT code, r²SCAN single point with independent-particle optics (11 atoms, 8×8×8 k-mesh, 143 bands, k·p interpolation between the k-points): 4.1 min on 4 vCPUs (Intel Xeon)."]}}